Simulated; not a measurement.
{"formula": "UPuO4", "space_group": "R-3m", "property": "electric field gradients and quadrupole couplings", "method": {"name": "r²SCAN+U (U = 1 eV on uranium and 1 eV on Pu)", "program": "dft", "known_error": "In our tests on 74 crystals, none a known magnet or with a U, 83 quadrupole couplings lay typically 10% from the measured ones, but small ones can be far off, and in four salts with nearly degenerate d orbitals Fe's Mössbauer splittings were mostly 1.6 to 3 times too large."}, "notes": ["The gradients are for atoms at rest. Vzz is the tensor's principal value of largest size. A coupling is the size of eQVzz/h, for the isotope's tabulated quadrupole moment Q (Stone, IAEA, INDC(NDS)-0833, 2021). A site's number counts its element's sites in the structure's order.", "Spin–orbit coupling is left out, which can move the gradients at and beside U and Pu. In our tests it moved some heavy elements' by next to nothing, and Bi's in Bi₂Se₃ by over half.", "The gradients are those of the magnetic state, whose order, uneven filling of the orbitals or slight distortion can give a site a gradient or an asymmetry that the structure's symmetry forbids. Where it makes a site's atoms differ, the largest is given. An NQR line leaves out the hyperfine field of that order, which would split it.", "The remaining notes are on the crystal's structure and ground state.", "The ground state's moments on uranium and plutonium are the spins alone, without the orbital moments that spin–orbit coupling brings. The real moments on uranium and plutonium, and their order, may be quite different, or they may vanish.", "The ground state's two gaps alone don't show whether spin–orbit coupling has inverted the bands.", "In our tests on UO₂, CeO₂ and CeF₃, the gap in r²SCAN+U was about 1 to 3 eV too narrow (against the measured gaps in Chen and Kaltsoyannis, J. Phys. Chem. C 126, 11426, 2022; Lukens et al., Chemical Science, 2023; and Itoh et al., Journal of Luminescence, 2009).", "With spin–orbit coupling a gap in r²SCAN+U is usually too narrow, unless the bands are inverted, so it needn't be nearer the real one than the gap without.", "r²SCAN+U can choose the wrong magnetic order, or give one to a crystal that really has none."], "caution": "The crystal's structure or ground state is in some doubt; see the notes after the results.", "values": {"sites": {"U": {"Vzz_1e21_V_per_m2": null}, "Pu": {"Vzz_1e21_V_per_m2": null}, "O1": {"Vzz_1e21_V_per_m2": -0.72, "asymmetry": 0.62, "Vzz_axis": "at right angles to c", "isotope": "17O", "quadrupole_coupling_size_MHz": 0.448, "highest_NQR_line_MHz": 0.126}, "O2": {"Vzz_1e21_V_per_m2": -0.84, "asymmetry": 0.67, "Vzz_axis": "at right angles to c", "isotope": "17O", "quadrupole_coupling_size_MHz": 0.519, "highest_NQR_line_MHz": 0.145}}}, "structure": {"cell": {"a": 3.903, "c": 18.386}, "sites": [["U", "3a", 0, 0, 0], ["Pu", "3b", 0, 0, 0.5], ["O", "6c", 0, 0, 0.1175], ["O", "6c", 0, 0, 0.3676]], "relaxed_in": "r²SCAN+U (U = 1 eV on uranium and 1 eV on Pu)", "starting_structure": "a calculated one from the Alexandria database"}, "ground_state": {"method": "r²SCAN+U", "program": "dft", "energy_above_hull_meV_per_atom": 6, "magnetic_order": "ferromagnetic", "kind_of_order_is_decided_in_this_method": false}, "notes_on_the_results": {"notes": ["In 10²¹ V/m², Vzz comes out as −18.8 (asymmetry 0.57) at U and −8.81 (asymmetry 0.29) at Pu. That isn't given as a value, since the f shell may be partly filled, and this calculation can't be relied on for which of its orbitals are filled.", "By Löwdin's projections, O1's p orbital along the axis of Vzz holds 1.63 electrons, and the two across it 1.59 each on average; O2's p orbital along the axis of Vzz holds 1.61 electrons, and the two across it 1.60 each on average. These counts move charge from anions to cations, so they compare only between sites with like neighbours, and to about 0.03 electron. In our tests an imbalance of under 0.2 electron followed the gradient poorly.", "The remaining notes are on the crystal's structure and ground state.", "The crystal lies 6 meV per atom above another structure of this formula, one from Alexandria in space group R-3m, which starts out like this one and relaxes to a lower minimum.", "An order of the f orbitals strains the crystal by up to 1.3% and shifts atoms by up to 0.02 Å, which is averaged out in the structure that is given.", "The electrons with a U may settle in several states, and this is the lowest that a search found in this cell. An order of f orbitals can distort a crystal far more here than it really does."]}, "run_times": {"this_property": ["r²SCAN+U single point with electric field gradients (6 atoms, 500 k-points, spin-polarised): 1.7 min on 4 vCPUs (Intel Xeon).", "r²SCAN+U single point (6 atoms, 500 k-points, spin-polarised): 1.8 min on 4 vCPUs (Intel Xeon).", "Together these used 14 vCPU-minutes."]}}